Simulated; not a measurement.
{"formula": "Rb4La3CeO8", "space_group": "R-3m", "property": "magnetic ground state among collinear orders", "method": {"name": "r²SCAN+U (U = 1 eV on Ce)", "program": "dft", "known_error": "On oxides and halides of Ce and uranium we have tested it on only two measured magnets, which are too few to give its error."}, "notes": ["The moments are spins alone, and a site's is that within a sphere whose radius is about 0.4 of its atom's shortest bond.", "The electrons with a U may settle in several states, and this is the lowest that a search found in this cell. The moment on Ce is the spin alone, without the orbital moment, which opposes the spin and is usually larger.", "In our tests on UO₂, CeO₂ and CeF₃, the gap in r²SCAN+U was about 1 to 3 eV too narrow (against the measured gaps in Chen and Kaltsoyannis, J. Phys. Chem. C 126, 11426, 2022; Lukens et al., Chemical Science, 2023; and Itoh et al., Journal of Luminescence, 2009)."], "caution": "Some of these results are doubtful; see the notes after them.", "structure": {"cell": {"a": 7.449, "c": 19.599}, "sites": [["Rb", "3a", 0, 0, 0], ["Rb", "9e", 0.5, 0, 0], ["La", "9d", 0.5, 0, 0.5], ["Ce", "3b", 0, 0, 0.5], ["O", "6c", 0, 0, 0.2274], ["O", "18h", 0.1652, 0.8348, 0.5607]], "relaxed_in": "r²SCAN+U (U = 1 eV on Ce)", "starting_structure": "a calculated one from the Alexandria database"}, "values": {"magnetic_order": "ferromagnetic", "kind_of_order_is_decided_in_this_method": false, "net_moment_μB_per_formula_unit": 1.0, "magnetisation_T": 0.037, "site_moments_μB": {"Ce": 0.93}}, "ground_state": {"method": "r²SCAN+U", "program": "dft", "energy_above_hull_meV_per_atom": 0}, "notes_on_the_results": {"notes": ["The magnetic order is undecided, since the lowest states are too close to rank with confidence. One of them has opposed spins and no net moment, and the values are for another. The spins lie 7.4 Å or more apart and hardly couple, so they would be paramagnetic at all but the lowest temperatures.", "This is the lowest state found from five collinear starts. With the full k-points, and relaxed only where that promised a gain, the best other state, in which the share of Ce–Ce pairs that are opposed is 2/3 at 7.45 Å and 2/3 at 7.82 Å, lies within 0.1 meV per Ce of it."]}}